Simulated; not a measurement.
{"material": "amorphous Si₂₈Sr₂₆Al₂₃Zr₂₃ oxide", "nominal_atomic_percent": {"Al": 8.76, "O": 61.9, "Si": 10.67, "Sr": 9.9, "Zr": 8.76}, "how_its_cells_were_made": "The learned potential PET-MAD-S 1.6 cooled 6 melts of about 100 atoms (starting temperature 3800 to 4400 K) at 84 to 97 K/ps, with its pressure corrected to DFT's, to 45% of their starting temperature, and then to 300 K in a few ps. VASP, in r²SCAN+rVV10 without spin, then relaxed each glass's atoms and volume at 0 K. Springs kept the hot anions from pairing. So fast a quench leaves more disorder than a real glass has, and the composition may really crystallise or unmix.", "cells": 6, "density": {"method": "The volume that VASP's r²SCAN+rVV10 gave after the learned potential's quench.", "known_error": "It was 4% from the measured density (root mean square) in 45 oxide glasses and dense films.", "g_per_cm3": 3.79}, "thermal_conductivity": {"method": "Calculated by the harmonic theory of Allen and Feldman, in r²SCAN+rVV10 without spin, by our plane-wave PAW DFT code. That relaxed each cell's atoms again at its volume, to 0.003 eV/Å, and found its force constants by perturbation theory, at 500 eV and Γ. They were interpolated to 4×4×4 wavevectors, with the long-ranged forces of the Born charges. A mode's diffusivity sums its couplings to the others by the heat flux, and we gave that sum's delta function a Gaussian's standard deviation of 1.2 to 1.3 meV, which is four spacings of the lower half of the modes. The modes have Bose–Einstein statistics, and the structure is frozen at every temperature. Anharmonicity, the long free paths of sound waves, any electrons' heat and a film's interfaces are left out.", "known_error": "It usually reads low, and it failed its check on films. For about 55 bulk oxide glasses at room temperature, it gave a median 0.8 of the measured value, and 0.65 to 1.1 for eight in ten. About a quarter of those were measured as diffusivities, which we multiplied by our own heat capacities. For 19 oxide and nitride films the median was 0.8 too, but that range was 0.5 to 1.6, and it predicted the changes between one laboratory's films no better than assuming none. In–Zn and In–Ga–Zn oxides read 0.45 to 0.75, and no oxide of Hf or Zr could be checked. Other temperatures are nearly unchecked, and the cold values can be much lower still, as Si₃N₄'s was at 100 K.", "numerical_tests": "In tests on three to fourteen oxide cells each, other k-points, a higher cutoff or HSE06 moved the value at 300 K by under 2%. Twice the atoms moved Al₂O₃'s by 2%, and SiO₂'s by −1 ± 8%. VASP's force constants, with our own sum, agreed within 3% in two cells.", "at_300_k_w_per_m_k": 0.701, "its_standard_error_over_the_cells": 0.02, "by_cell_at_300_k_w_per_m_k": {"1": 0.674, "2": 0.726, "3": 0.747, "4": 0.744, "5": 0.652, "6": 0.661}, "thermal_diffusivity_at_300_k_mm2_per_s": 0.34, "by_temperature_w_per_m_k": {"100 K": 0.379, "150 K": 0.506, "200 K": 0.594, "250 K": 0.656, "300 K": 0.701, "400 K": 0.76, "500 K": 0.794, "600 K": 0.815}}, "minimum_thermal_conductivity": {"method": "Cahill and Pohl's formula, for comparison, with the speeds of sound from Voigt's averages of VASP's r²SCAN+rVV10 elastic constants. For those a learned potential proposed how the ions follow a strain.", "known_error": "For about 75 oxides and nitrides, the value at 300 K was a median 1.0 times the measured one, and 0.7 to 1.6 for eight in ten. Such cells' Young's moduli average about a fifth under the measured ones, so the speeds are probably a tenth low.", "longitudinal_and_transverse_speeds_km_per_s": [5.32, 2.88], "at_300_k_w_per_m_k": 0.94, "at_high_temperature_w_per_m_k": 1.1}, "thermodynamics": {"method": "Our harmonic sums over the same r²SCAN+rVV10 modes of our DFT code, at constant volume.", "known_error": "They weren't checked against measurements. They leave out anharmonicity, expansion, the glass transition and the configurational entropy.", "heat_capacity_j_per_g_k": {"100 K": 0.224, "150 K": 0.334, "200 K": 0.421, "250 K": 0.49, "300 K": 0.544, "400 K": 0.618, "500 K": 0.665, "600 K": 0.694}, "vibrational_entropy_at_300_k_j_per_k_and_mole_of_atoms": 18.3, "zero_point_energy_mev_per_atom": 80.2}, "vibrations": {"method": "Our sums over the same harmonic r²SCAN+rVV10 modes and Allen–Feldman diffusivities of our DFT code, with the cells pooled. A participation ratio is 1 where all atoms share a mode's energy equally.", "known_error": "They weren't checked against measurements. In four cells of various glasses, VASP's wavenumbers agreed within about 5 cm⁻¹ (root mean square). So small a cell describes the lowest band poorly, and overstates a localised mode's participation ratio.", "columns": ["per cent of the modes", "their mean diffusivity in mm²/s", "per cent of the conductivity at 300 K", "their mean participation ratio at Γ", "per cent of the infrared intensity at Γ, by the Born charges of every cell"], "by_wavenumber_per_cm": {"0 to 100": [8.5, 0.614, 21.9, 0.21, 0.9], "100 to 200": [17.4, 0.439, 30.8, 0.35, 4.3], "200 to 300": [14.9, 0.317, 17.7, 0.43, 6.8], "300 to 400": [12.9, 0.265, 11.5, 0.38, 10.0], "400 to 500": [11.2, 0.233, 7.6, 0.34, 13.5], "500 to 600": [9.0, 0.23, 5.1, 0.29, 12.1], "600 to 700": [6.5, 0.194, 2.5, 0.22, 9.8], "700 to 800": [4.9, 0.134, 1.1, 0.13, 8.7], "800 to 900": [4.9, 0.099, 0.6, 0.09, 11.2], "900 to 1000": [5.8, 0.154, 0.8, 0.11, 13.8], "1000 to 1100": [3.4, 0.16, 0.4, 0.09, 7.3], "1100 to 1200": [0.6, 0.113, 0.0, 0.04, 1.4]}}, "dielectric_response": {"method": "Perturbation theory in r²SCAN+rVV10 by our DFT code, on a shifted 2×2×2 mesh, with the ions' part from the harmonic modes at Γ. One soft mode can dominate that part in a cell, so these are medians over every cell.", "known_error": "These weren't themselves checked against measurements. In 356 oxide cells both constants were a median 2% above those of a method in VASP, whose static constant erred by about 25% against measured oxides. That one was 1.6 to 1.8 times too high for five of nine films with much La or Zr, and only 0.4 to 0.6 of the four highest measured constants, those of Nb₂O₅, SrTa₂O₆, LaLuO₃ and a bismuth borate.", "electronic_dielectric_constant": 3.03, "static_dielectric_constant": 10.7, "mean_born_charges_e": {"Al": 2.72, "O": -1.96, "Si": 3.14, "Sr": 2.5, "Zr": 4.51}}, "run_times": ["r²SCAN+rVV10 relaxation, perturbation theory with a field and Allen–Feldman sums in our DFT code, 6 runs (97 to 102 atoms): 370 to 513 s each on 16 vCPUs (AMD EPYC)."]}